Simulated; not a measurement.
{"formula": "Ca11Al14O32", "space_group": "C2", "property": "point defect", "of": {"defect": "interstitial Ca"}, "method": {"name": "HSE06 supercell at one k-point, with the atoms held where r²SCAN left them after a search in PBEsol, and corrected for its size", "program": "VASP 6.6.1, with our DFT code for the band gap and the permittivities, and pydefect 0.10.1 for the correction", "known_error": "This sort of defect wasn't checked systematically, but donors' levels deeper than 0.1 eV were 0.3 eV from measured ones on average, and anion vacancies' 0.5 eV."}, "notes": ["Charges from +2 to 0 were calculated, in a supercell of 57 atoms whose images lie 10.4 Å apart. There, at one mean-value k-point, away from Γ, VASP relaxed six defect structures with PBEsol, and then, with r²SCAN, the best at each charge that the defect held. A relaxation stops, often at its first step in the second functional, once it is predicted to gain under 4 meV more in the first or 8 meV in the second, and that gain is counted. One that runs out of steps may have up to 50 meV left. The size correction (after Kumagai and Oba) uses a static permittivity of 5.8 to 6.3 by axis.", "Only its likeliest places were calculated, so a lower one may have been missed. Only the nearest neighbours are listed, so longer bonds may be left out.", "The remaining notes are on the crystal's structure and ground state.", "The gap in r²SCAN is typically 20 to 30% too narrow, by our tests."], "caution": "Some of these results are doubtful; see the notes after them.", "structure": {"cell": {"a": 16.972, "b": 11.986, "c": 11.945, "beta": 134.74}, "sites": [["Ca", "2a", 0, 0, 0], ["Ca", "2a", 0, 0.4742, 0], ["Ca", "2b", 0, 0.7275, 0.5], ["Ca", "4c", 0.1124, 0.8637, 0.8609], ["Ca", "4c", 0.1338, 0.3558, 0.3882], ["Ca", "4c", 0.2477, 0.1111, 0.6321], ["Ca", "4c", 0.2499, 0.6098, 0.8871], ["Al", "2a", 0, 0.7359, 0], ["Al", "2b", 0, 0.9886, 0.5], ["Al", "4c", 0.017, 0.5936, 0.2498], ["Al", "4c", 0.0176, 0.1269, 0.2868], ["Al", "4c", 0.1255, 0.3592, 0.8735], ["Al", "4c", 0.2263, 0.8772, 0.2124], ["Al", "4c", 0.2325, 0.8434, 0.7496], ["Al", "4c", 0.2492, 0.6098, 0.6251], ["O", "4c", 0.0325, 0.2602, 0.7382], ["O", "4c", 0.0434, 0.4652, 0.8492], ["O", "4c", 0.0556, 0.6449, 0.1548], ["O", "4c", 0.0622, 0.0582, 0.4525], ["O", "4c", 0.0644, 0.6787, 0.748], ["O", "4c", 0.0683, 0.0458, 0.8844], ["O", "4c", 0.0948, 0.8274, 0.034], ["O", "4c", 0.1008, 0.8968, 0.6555], ["O", "4c", 0.1475, 0.5534, 0.436], ["O", "4c", 0.1497, 0.1633, 0.3613], ["O", "4c", 0.1805, 0.4235, 0.2456], ["O", "4c", 0.1918, 0.0145, 0.2232], ["O", "4c", 0.1926, 0.7106, 0.6571], ["O", "4c", 0.2148, 0.4128, 0.8607], ["O", "4c", 0.2174, 0.3052, 0.0659], ["O", "4c", 0.2189, 0.2957, 0.6302]], "relaxed_in": "r²SCAN", "starting_structure": "a calculated one from the Materials Project"}, "values": {"host_band_gap_eV": 4.9, "stable_charges": [2, 1, 0], "further_charges_may_be_stable": true, "transition_levels": [{"charges": "+2/+1", "above_valence_band_eV": null, "below_conduction_band_eV": null}, {"charges": "+1/0", "above_valence_band_eV": null, "below_conduction_band_eV": null}]}, "ground_state": {"method": "r²SCAN", "program": "our DFT code", "energy_above_hull_meV_per_atom": 14, "magnetic_order": "none"}, "notes_on_the_results": {"notes": ["VASP then ran HSE06 on three of the defect's structures and on the perfect cell, with the atoms held. Those are the states that were stable in r²SCAN or might become so, and the hybrid hasn't tested any other charge. The valence-band top is the perfect cell's highest level, moved by r²SCAN's step from its k-point to the true top, and the gap of 4.9 eV is HSE06's by our DFT code.", "A carrier is widely spread in the hybrid. In so small a cell its exchange with itself and the size correction then make its level too deep, so that isn't settled.", "As the Fermi level rises through the gap, the defect's charge goes from +2 to +1, then 0. (+2/+1) isn't settled, and came out 4.11 eV above the valence-band top and 0.79 eV below the conduction-band bottom. (+1/0) isn't settled, and came out 4.57 eV above the valence-band top and 0.32 eV below the conduction-band bottom. No negative state was found to be stable in the gap.", "Counting from the valence-band top, the study from r²SCAN's energies, in the same gap, has (+2/+1) at 4.27 eV; (+1/0) at 4.79 eV.", "At a charge of +2, it has 6 O at 2.37 to 2.49 Å. At a charge of +1, with one unpaired electron, it has 6 O at 2.37 to 2.49 Å. At a charge of 0, it has 6 O at 2.37 to 2.49 Å.", "At a charge of +1 and 0 a carrier has a wide orbital, which in so small a cell gains up to 0.15 eV too much by exchange with itself, so it may be bound that much less.", "No run was made at a negative charge, since the search stops where PBEsol shows no level of the defect's own for more electrons, so such a state isn't ruled out.", "HSE06 often makes so wide a gap too narrow, by a few tenths of an eV or, in the widest, by over 2 eV, so levels may lie further from one edge or both than is given, and one just inside the true gap may be missed."]}, "run_times": {"this_property": ["Our DFT code, r²SCAN single point (57 atoms, 16 k-points): 16 s on 16 vCPUs (AMD EPYC).", "Our DFT code, HSE06 single point (57 atoms, 2×2×2 k-mesh): 3.5 min on 32 vCPUs (AMD EPYC).", "Our DFT code, r²SCAN single point with band energies (57 atoms, 3×3×3 k-mesh, bands at 4 k-points): 28 s on 16 vCPUs (AMD EPYC).", "Our DFT code, r²SCAN DFPT Γ-point phonons, permittivity and Born charges with their ground state (57 atoms, 16 k-points, further k-points of its own for the field's response): 6.4 min on 16 vCPUs (AMD EPYC).", "pydefect, finite-size charge corrections, 8 runs: 2 to 3 s each on 4 vCPUs (AMD EPYC), summing to 18 s.", "Its runs, timed or not, include those on the perfect crystal, and the semilocal search for the defect's structures."]}}